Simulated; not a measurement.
{"material": "amorphous SiO₂/largely crystalline HfO₂ with an oxide layer of 50% Ca and 50% La, at 3.6×10¹⁴ cations/cm²", "family": "thinner and thicker dipole layers between amorphous silica and largely crystalline hafnia", "design": {"dopant": "Ca", "codopant": "La", "share": 50, "cations": 4}, "added_cations_1e14_per_cm2": {"Ca": 1.81, "La": 1.81}, "method": "Learned potentials made this structure. NEP89 quenched the two films, and PET-MAD relaxed them, and then, with every mass set to 25 u, melted the middle of the stack at 5000 K, held it at 3200 K for 4.5 ps, cooled it to 1400 K in 9 ps and then to 100 K, and relaxed it. r²SCAN at 500 eV (PAW, Γ point, dipole correction) then relaxed it for up to 12 steps, towards 0.12 eV/Å. Atoms tagged 0 stayed where the potentials put them, and those tagged 2 moved as one body. The undoped stacks' and crystalline oxides' values were calculated beforehand in the DFT code, with the same PAW files. A threshold shift is the vacuum step of a blank, which is the same stack with a layer of HfO₂, less this stack's. The blank's layer has as many cations as this one. What HSE06 adds to the blank is taken from a blank with eight. No cell was tested for whether bonds still join the silica to the hafnia.", "check_against_measurements": "At this dose the method failed its check. With La, Al and Y, mean shifts from the blank were 0.165 V off, where predicting no shift gives 0.166, though the three came out in the measured order. From the stack with no layer, which wasn't the check's zero, they were 0.05 V off. The measured values were interpolated or scaled from other doses, and the other elements and quantities are unchecked at this one. No measured shift was compared for Ca. Measured with La alone, in other stacks: −55 mV for each 10¹⁴/cm² (Suarez-Segovia et al., IEEE Electron Device Letters), and −0.35 V from a cap of unknown dose (Sato et al., VLSI Symposium 2008).", "limits": "There is no silicon channel, gate metal or fixed charge, and the layer was put at the interface by hand. The potentials have no explicit long-range electrostatics. PET-MAD's energies favour large dipoles more than r²SCAN's do, so it probably exaggerates differences between layers. The slab's free faces can set its gap. The melt's height is fixed by an assumed volume for each oxide, which the added thickness mostly repeats.", "note": "This is one small glass. Its step scatters from glass to glass by 0.6 to 1.2 V, depending on the layer, so only the mean of many is a prediction. A state's shares are as the DFT code divides it among the atoms, and another division would give other shares.", "zero_of_the_shifts": "The blank only adds HfO₂ to HfO₂, which should shift nothing, yet its vacuum step lies 0.21 ± 0.05 V from that of the stack with no layer, for an unknown cause. So the zero of these shifts is unsure by about that much, and those from the blank were mostly more negative than the measured ones.", "threshold_shift_of_all_cells_V": {"mean": -0.35, "standard_error": 0.078, "cells": 127, "mean_from_the_stack_with_no_layer": -0.136}, "r2SCAN": {"vacuum_step_hafnia_less_silica_eV": -0.657, "slab_gap_eV": 4.24, "highest_filled_state_shares": {"O": 0.96, "Si": 0.0, "Hf": 0.04, "Ca": 0.0, "La": 0.0}, "lowest_empty_state_shares": {"O": 0.53, "Si": 0.03, "Hf": 0.29, "Ca": 0.01, "La": 0.14}, "threshold_shift_V": -0.532, "largest_force_left_eV_per_angstrom": 0.027, "dopants": {"Ca": {"effective_coordination_number": 4.94, "oxygen_bond_angstrom": 2.338, "share_of_its_oxygens_on_Si": 0.55, "share_of_its_oxygens_on_Hf": 0.55}, "La": {"effective_coordination_number": 5.12, "oxygen_bond_angstrom": 2.407, "share_of_its_oxygens_on_Si": 0.54, "share_of_its_oxygens_on_Hf": 0.54}}, "Si_O_Si_bridges": 44, "oxygens_on_one_Si": 8, "O_O_bonds": 0}, "structure_from_the_learned_potentials": {"cell_angstrom": [10.5, 10.5, 28.0], "elements": "O O Si O O O O O O O Si O O O Si Si O O Si Si O O Si Si O O Si O Si Si O Si Si Si Si Si O Si Si O Si O Si O O O O O Si O O O O O O Si O O O O O O O Si O O Si O O O O O O Hf Hf Hf O O O Hf O O O O O Hf O O O Hf Hf Hf O O O Hf O O O O O Hf O O O O O O O Hf O O O O Hf O Hf O O Hf Hf O O O Hf O O O O O Hf O Hf Hf Hf Hf O Hf O O O Hf O Hf Ca Ca O La O O O O La", "tags": "101000101101001011110110100000111000111111111010111100001000001000010111221122212111221111121222212112122121221211111212211122222221111211122221111111111", "positions_angstrom": [[9.119, 6.799, 12.103], [10.096, 2.97, 6.157], [0.448, 10.495, 11.574], [10.276, 7.886, 8.28], [8.275, 9.634, 7.637], [0.673, 5.413, 7.399], [8.326, 5.046, 10.372], [6.567, 9.819, 5.492], [1.271, 6.27, 9.814], [8.508, 8.672, 10.162], [7.968, 6.648, 6.506], [5.995, 9.812, 14.342], [10.433, 0.871, 7.702], [6.603, 4.826, 8.498], [7.407, 10.235, 13.658], [10.237, 1.318, 6.147], [4.679, 3.338, 13.04], [10.205, 1.936, 16.696], [8.272, 1.846, 11.935], [2.397, 5.573, 10.741], [8.426, 7.992, 5.65], [3.671, 1.83, 11.138], [6.129, 3.937, 12.57], [3.906, 7.888, 8.056], [3.72, 6.398, 11.053], [9.047, 0.356, 5.523], [1.273, 0.52, 8.533], [5.052, 3.951, 6.676], [8.095, 9.594, 6.024], [8.754, 8.41, 8.589], [5.961, 4.212, 10.992], [4.859, 7.56, 10.802], [3.164, 2.593, 9.79], [2.573, 0.771, 5.993], [4.541, 2.48, 7.127], [5.128, 10.182, 6.157], [1.676, 0.236, 12.539], [0.881, 4.031, 12.561], [8.968, 8.328, 11.711], [8.009, 8.979, 12.851], [6.754, 5.272, 10.033], [5.041, 8.477, 12.041], [3.508, 2.226, 12.696], [2.794, 4.127, 10.136], [1.737, 5.362, 12.227], [2.347, 10.496, 7.428], [7.144, 0.83, 12.472], [4.578, 6.407, 7.907], [9.222, 3.729, 10.118], [10.388, 3.754, 11.287], [6.225, 6.745, 10.384], [8.325, 2.393, 10.413], [7.896, 7.128, 8.075], [5.435, 1.147, 6.839], [3.135, 2.264, 6.331], [9.962, 4.317, 7.119], [9.737, 1.098, 12.092], [4.354, 2.448, 8.734], [2.32, 7.533, 7.817], [6.473, 6.124, 6.149], [8.878, 5.3, 6.396], [1.109, 0.936, 5.312], [4.245, 8.412, 9.536], [0.96, 6.769, 8.293], [9.624, 3.639, 8.566], [4.681, 8.892, 7.042], [5.628, 5.337, 7.3], [1.862, 1.934, 9.121], [3.78, 10.468, 5.233], [10.407, 9.017, 11.901], [0.096, 4.227, 13.978], [0.794, 10.348, 9.944], [5.722, 5.625, 20.756], [6.976, 2.123, 22.338], [8.645, 0.607, 16.881], [6.01, 1.951, 18.569], [8.445, 5.627, 20.943], [5.722, 2.124, 20.756], [5.684, 0.374, 22.712], [0.902, 4.759, 15.948], [5.683, 7.38, 22.712], [4.64, 0.419, 19.151], [1.803, 6.411, 15.685], [9.61, 9.183, 16.93], [0.43, 3.876, 22.704], [9.561, 7.375, 21.231], [1.988, 2.875, 12.844], [2.511, 3.597, 15.432], [7.121, 0.243, 18.291], [5.924, 8.253, 15.492], [2.793, 8.118, 16.248], [6.979, 9.122, 22.338], [6.945, 8.426, 17.319], [3.197, 2.126, 20.952], [5.725, 9.12, 20.754], [9.559, 3.875, 21.23], [0.43, 0.375, 22.705], [7.291, 5.912, 17.776], [8.446, 9.124, 20.944], [4.922, 2.199, 16.994], [4.258, 7.445, 14.836], [4.309, 7.378, 21.242], [6.762, 3.836, 18.961], [8.126, 7.374, 22.761], [2.871, 3.876, 22.764], [4.791, 7.365, 19.086], [5.683, 3.878, 22.713], [4.233, 3.857, 19.129], [8.124, 3.875, 22.756], [1.721, 9.124, 22.337], [9.628, 3.666, 19.08], [0.429, 7.375, 22.705], [4.463, 5.174, 16.875], [3.656, 1.173, 13.871], [0.607, 2.266, 18.535], [7.7, 7.272, 15.206], [3.388, 3.341, 17.318], [0.472, 5.619, 20.748], [8.309, 0.275, 14.92], [1.723, 5.623, 22.336], [6.978, 5.625, 22.337], [9.58, 7.471, 18.944], [4.55, 9.029, 16.861], [7.631, 2.396, 17.041], [9.56, 0.376, 21.232], [3.194, 9.128, 20.952], [2.87, 0.376, 22.767], [3.195, 5.627, 20.95], [0.469, 2.123, 20.75], [8.126, 0.374, 22.759], [4.31, 0.376, 21.243], [9.991, 0.475, 18.926], [5.576, 9.242, 18.621], [8.59, 7.326, 17.076], [0.247, 9.052, 18.653], [4.311, 3.878, 21.24], [2.234, 1.642, 17.641], [5.452, 5.488, 18.603], [1.928, 8.467, 17.988], [0.471, 9.121, 20.75], [8.442, 2.124, 20.943], [1.723, 2.125, 22.336], [2.869, 7.376, 22.765], [8.313, 4.106, 17.746], [3.593, 9.513, 13.216], [4.066, 5.222, 14.591], [9.436, 5.388, 16.384], [8.511, 5.614, 13.783], [6.232, 5.205, 13.551], [7.66, 3.214, 12.772], [2.127, 9.511, 15.132], [1.382, 4.107, 17.772], [1.563, 1.175, 14.933]]}, "structure_after_r2SCAN": {"cell_angstrom": [10.5, 10.5, 28.0], "elements": "O O Si O O O O O O O Si O O O Si Si O O Si Si O O Si Si O O Si O Si Si O Si Si Si Si Si O Si Si O Si O Si O O O O O Si O O O O O O Si O O O O O O O Si O O Si O O O O O O Hf Hf Hf O O O Hf O O O O O Hf O O O Hf Hf Hf O O O Hf O O O O O Hf O O O O O O O Hf O O O O Hf O Hf O O Hf Hf O O O Hf O O O O O Hf O Hf Hf Hf Hf O Hf O O O Hf O Hf Ca Ca O La O O O O La", "tags": "101000101101001011110110100000111000111111111010111100001000001000010111221122212111221111121222212112122121221211111212211122222221111211122221111111111", "positions_angstrom": [[9.241, 6.674, 11.976], [10.096, 2.97, 6.157], [0.408, 10.423, 11.505], [10.276, 7.886, 8.28], [8.275, 9.634, 7.637], [0.673, 5.413, 7.399], [8.235, 4.896, 10.449], [6.567, 9.819, 5.492], [1.271, 6.249, 9.809], [8.496, 8.651, 10.154], [7.968, 6.648, 6.506], [5.949, 9.638, 14.28], [10.433, 0.871, 7.702], [6.603, 4.826, 8.498], [7.343, 10.024, 13.544], [10.237, 1.318, 6.147], [4.608, 3.142, 13.008], [10.031, 1.676, 16.535], [8.203, 1.673, 11.844], [2.37, 5.53, 10.747], [8.426, 7.992, 5.65], [3.663, 1.713, 11.084], [6.034, 3.75, 12.513], [3.906, 7.888, 8.056], [3.664, 6.392, 11.086], [9.047, 0.356, 5.523], [1.273, 0.52, 8.533], [5.052, 3.951, 6.676], [8.095, 9.594, 6.024], [8.754, 8.41, 8.589], [5.846, 4.069, 10.937], [4.845, 7.506, 10.808], [3.164, 2.56, 9.791], [2.573, 0.771, 5.993], [4.541, 2.48, 7.127], [5.128, 10.182, 6.157], [1.662, 0.171, 12.423], [0.84, 3.908, 12.492], [8.991, 8.205, 11.663], [7.96, 8.739, 12.794], [6.682, 5.161, 10.06], [5.069, 8.431, 12.031], [3.428, 2.038, 12.652], [2.808, 4.096, 10.141], [1.701, 5.258, 12.22], [2.347, 10.496, 7.428], [7.116, 0.586, 12.312], [4.578, 6.407, 7.907], [9.17, 3.624, 10.099], [10.37, 3.651, 11.21], [6.185, 6.64, 10.418], [8.296, 2.262, 10.334], [7.896, 7.128, 8.075], [5.435, 1.147, 6.839], [3.135, 2.264, 6.331], [9.962, 4.317, 7.119], [9.704, 1.009, 12.027], [4.354, 2.448, 8.734], [2.32, 7.533, 7.817], [6.473, 6.124, 6.149], [8.878, 5.3, 6.396], [1.109, 0.936, 5.312], [4.25, 8.377, 9.543], [0.96, 6.769, 8.293], [9.624, 3.639, 8.566], [4.681, 8.892, 7.042], [5.628, 5.337, 7.3], [1.845, 1.927, 9.127], [3.78, 10.468, 5.233], [10.393, 8.953, 11.883], [-0.003, 4.052, 13.872], [0.769, 10.28, 9.888], [5.519, 5.307, 20.552], [6.774, 1.805, 22.133], [8.496, 0.319, 16.75], [5.824, 1.646, 18.371], [8.242, 5.309, 20.738], [5.52, 1.806, 20.551], [5.482, 0.056, 22.508], [0.757, 4.534, 15.852], [5.48, 7.062, 22.507], [4.448, 0.114, 18.948], [1.675, 6.167, 15.565], [9.43, 8.871, 16.748], [0.227, 3.558, 22.499], [9.358, 7.058, 21.026], [1.938, 2.75, 12.725], [2.33, 3.359, 15.279], [6.943, -0.062, 18.122], [5.783, 8.005, 15.308], [2.64, 7.9, 16.072], [6.776, 8.804, 22.133], [6.77, 8.124, 17.151], [2.994, 1.808, 20.747], [5.522, 8.803, 20.549], [9.356, 3.558, 21.025], [0.228, 0.057, 22.5], [7.102, 5.602, 17.572], [8.244, 8.807, 20.739], [4.748, 1.888, 16.784], [4.092, 7.238, 14.637], [4.106, 7.06, 21.037], [6.596, 3.528, 18.767], [7.923, 7.056, 22.556], [2.668, 3.558, 22.559], [4.6, 7.054, 18.876], [5.48, 3.56, 22.508], [4.072, 3.533, 18.929], [7.921, 3.558, 22.551], [1.519, 8.806, 22.133], [9.437, 3.358, 18.863], [0.226, 7.058, 22.5], [4.304, 4.872, 16.681], [3.565, 0.99, 13.827], [0.446, 1.986, 18.357], [7.568, 7.039, 15.034], [3.242, 3.051, 17.126], [0.27, 5.302, 20.543], [8.281, 0.088, 14.754], [1.52, 5.305, 22.132], [6.775, 5.308, 22.132], [9.399, 7.162, 18.762], [4.396, 8.777, 16.665], [7.443, 2.076, 16.858], [9.357, 0.058, 21.027], [2.992, 8.81, 20.747], [2.667, 0.058, 22.562], [2.992, 5.309, 20.746], [0.266, 1.806, 20.545], [7.923, 0.056, 22.554], [4.108, 0.058, 21.038], [9.808, 0.17, 18.717], [5.395, 8.942, 18.432], [8.406, 7.024, 16.915], [0.06, 8.746, 18.462], [4.108, 3.56, 21.036], [2.048, 1.352, 17.404], [5.286, 5.188, 18.412], [1.761, 8.225, 17.808], [0.269, 8.803, 20.545], [8.24, 1.807, 20.739], [1.521, 1.807, 22.131], [2.666, 7.058, 22.56], [8.119, 3.793, 17.531], [3.472, 9.351, 13.127], [3.872, 5.022, 14.426], [9.277, 5.118, 16.217], [8.439, 5.47, 13.592], [6.147, 5.037, 13.458], [7.545, 2.999, 12.694], [1.958, 9.284, 14.962], [1.245, 3.821, 17.647], [1.398, 0.973, 14.845]]}, "run_times": ["melt and quench of 2 cells with the learned potential PET-MAD, 64 runs (153 atoms): 2,078 to 5,791 s each on 4 vCPUs (AMD EPYC, Intel Xeon).", "r²SCAN relaxation, 127 runs (153 atoms): 92 to 796 s each on 16 vCPUs (AMD EPYC, Intel Xeon).", "HSE06 single point, 4 runs (153 atoms): 467 to 1,190 s each on 16 vCPUs (AMD EPYC, Intel Xeon)."]}